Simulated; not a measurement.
{"formula": "Y2Rh5SiB2", "space_group": "P4/mbm", "property": "optical response and colour of a metal", "method": {"name": "r²SCAN", "program": "dft", "known_error": "In our tests on 21 metals, its reflectance near 633 nm missed the measured one by 4 percentage points in the median, but by 19 to 28 in copper, TiN and AuAl₂, and in an earlier test by 38 in VN."}, "notes": ["The spectrum is that of independent particles, without local fields or spin–orbit coupling. The free electrons' damping isn't calculated, but taken as 0.1 eV. The transitions between bands are smeared by 0.1 eV, and their lifetimes, which would smooth peaks and dips, are left out.", "A reflectance is a flat surface's at normal incidence, and the colour is that of its mirror reflection in daylight. They and ε are means over polarisations. The film is free-standing and has that mean ε, and the sunlight is AM1.5G. The sphere is far smaller than the wavelength, and a value for a range is a mean over photon energy.", "The lowest plasmon is taken as the first energy at which ε₁ rises through zero with an ε₂ under 2, or under 5 if that zero is sharp. The strongest peak of energy loss can lie far higher. Over 8 eV ε₁ often grazes zero, so the plasmon can be many eV wide, and another zero could have counted. Its energy hasn't been tested against measurement."], "caution": "Some of these results are doubtful; see the notes after them.", "values": {"unscreened_plasma_energy_of_free_electrons_eV": 3.22, "least_unscreened_plasma_energy_over_polarisations_eV": 1.43, "polarisation_of_plasmon_and_onset": "along c", "lowest_plasmon_eV": 13.3, "interband_onset_eV": null, "reflectance_percent": {"450 nm": 44, "550 nm": 47, "633 nm": 47, "650 nm": 48}, "permittivity_at_633_nm": {"ε1": 5.9, "ε2": 18}, "interband_ε2": {"0.5 eV": 53, "0.75 eV": 44, "1 eV": 28, "1.25 eV": 22, "1.5 eV": 17, "2 eV": 17, "3 eV": 13, "5 eV": 11}, "colour_CIELAB": {"L*": 74, "a*": -1, "b*": 3, "C*": 3}, "sunlight_absorbed_by_an_opaque_piece_percent": 48, "daylight_through_a_10_nm_film_percent": 26, "width_of_hyperbolic_range_eV": 0.0, "absorption_of_a_small_sphere_in_water_um2_per_um3": {"400 to 700 nm": 13, "700 to 1350 nm": 6.2}, "mean_interband_ε2_from_800_to_2500_nm": 31}, "structure": {"cell": {"a": 9.308, "c": 3.204}, "sites": [["Y", "4g", 0.1759, 0.6759, 0], ["Rh", "2c", 0, 0.5, 0.5], ["Rh", "8j", 0.069, 0.215, 0.5], ["Si", "2a", 0, 0, 0], ["B", "4g", 0.3783, 0.8783, 0]], "relaxed_in": "r²SCAN", "starting_structure": "a calculated one from the Alexandria database"}, "ground_state": {"method": "r²SCAN", "program": "dft", "energy_above_hull_meV_per_atom": 42, "magnetic_order": "none"}, "notes_on_the_results": {"notes": ["The free electrons' plasma energy is 3.22 eV (1.4 across c and 5.2 along c). The plasmon is given for light polarised along c, where the crystal conducts best. That polarisation's ε₁ first rises through zero at 1.58 eV, but with an ε₂ of 11 that is too damped to count as a plasmon. The lowest zero that is sharp, or has little loss, is the plasmon at 13.30 eV.", "Up to 8 eV, the mean ε₂ of the transitions between bands has a local peak of 54 at 0.5 eV. For light polarised along c, the ε₂ of the transitions between bands is already over 1 at 0.3 eV, the lowest energy that is looked at, so no onset is given. A clear window, in which it stays under 1 just above the plasmon, is looked for only where the plasmon lies under 5 eV.", "At 633 nm, depending on the polarisation, it reflects 49% across c and 43% along c, a contrast of 6 points.", "The absorption of a small sphere of it in water has no strong, clear peak between 0.5 and 5 eV, but rises to 38 μm² per μm³ by 5 eV. The sphere's plasmon needs ε₁ near −3.5 and a small ε₂.", "From 0.3 eV, the lowest energy that is looked at, to 1.58 eV, ε₁ is negative for one polarisation and positive for another, and that is the widest of several such stretches. But to count as hyperbolic it has to be larger in size than ε₂ in both, and no such range is 0.05 eV wide. Within that stretch it comes nearest at 0.30 eV, where ε is 52 + 63i across c and −218 + 113i along c.", "Its free electrons move almost only along one direction. Such a metal often opens a gap by a Peierls distortion, which needs a larger cell or less symmetry than the relaxation allows."]}, "run_times": {"this_property": ["r²SCAN single point with independent-particle optics (20 atoms, 224 k-points, 112-point k-mesh for the optics, 278 bands, k·p interpolation between the k-points): 4.0 min on 4 vCPUs (Intel Xeon)."]}}